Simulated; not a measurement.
{"subject": "SiGe with Sb on 3.12% of the Si sites (7.3×10²⁰ cm⁻³)", "series": ["Dopants on 3.12% of the Si sites of SiGe (7.3×10²⁰ cm⁻³)", "Sb on Si in SiGe"], "host": {"name": "SiGe", "space_group": "F-43m", "conventional_vectors_ang": {"a": [5.547, 0.0, 0.0], "b": [0.0, 5.547, 0.0], "c": [0.0, 0.0, 5.547]}, "about": "Its lattice was relaxed beforehand in our DFT code, with r²SCAN. It's an ordered model of an alloy whose real crystals are usually disordered.", "conduction_edge_at": "0.83 of the way from Γ to X", "valence_edge_at": "Γ"}, "cell": {"about": "One neutral dopant in a periodic cell with the undoped lattice, so the dopants form an ordered array, all of them substitutional, with no pairs, clusters or compensating defects. It doesn't show whether so much can be dissolved, or how much of it would be active in a real sample. In particular, one neutral dopant can't form a negative DX centre by taking another's electron.", "formula": "Ge32Si31Sb", "nearest_dopants_apart_ang": 11.1, "vectors_ang": [[11.094, 0.0, 0.0], [0.0, 11.094, 0.0], [0.0, 0.0, 11.094]]}, "structure": {"method": "r²SCAN in VASP 6.6.1 (our patched build), on a k-mesh of 3×3×3, through Γ, with our own optimiser. PBEsol first relaxed 6 starts with no symmetry in a cell of 64 atoms: the dopant on its site, with its neighbours moved out or in, with a bond broken in either of two ways, and shaken. r²SCAN then relaxed the lowest few there, each with the symmetry that it nearly had, and the best once more with no symmetry and a bond stretched. A form with less symmetry is taken only if it's lower by about 0.03 eV. In r²SCAN, a dopant whose valence differs from the replaced atom's began with a moment, and unless one is given lost it, or was lower without it. A hybrid's own relaxation, which wasn't run, might trap a carrier that this leaves free.", "site": "Si site, beside 4 Ge", "point_group": "-43m", "keeps_the_site's_symmetry": true, "dopant's_move_ang": 0.0, "bonds_ang": ["Ge 2.611", "Ge 2.611", "Ge 2.611", "Ge 2.611"], "the_replaced_atom's_bonds_ang": ["Ge 2.402", "Ge 2.402", "Ge 2.402", "Ge 2.402"], "atoms_near_the_dopant_ang": ["Sb 0.000 0.000 0.000", "Ge -1.508 -1.508 -1.508", "Ge -1.508 1.508 1.508", "Ge 1.508 -1.508 1.508", "Ge 1.508 1.508 -1.508", "Si 0.015 2.806 2.806", "Si -0.015 2.806 -2.806", "Si -0.015 -2.806 2.806", "Si 0.015 -2.806 -2.806", "Si 2.806 0.015 2.806", "Si 2.806 -0.015 -2.806", "Si 2.806 2.806 0.015", "Si 2.806 -2.806 -0.015", "Si -2.806 -0.015 2.806", "Si -2.806 0.015 -2.806", "Si -2.806 2.806 -0.015", "Si -2.806 -2.806 0.015"]}, "lattice_strain": {"method": "r²SCAN in VASP 6.6.1 (our patched build): the doped cell's stress, less the undoped cell's and corrected for the plane waves' cutoff and the forces left on its atoms, over the host's stiffness. This is the strain that would free the cell, to first order, averaged over the dopant's orientations. It includes the free carriers' own effect. The bands below are at the undoped lattice, and the gap's further change is the undoped host's under this strain, in r²SCAN.", "known_error": "Against measured lattices, for 17 dopants in Si, Ge, diamond, GaAs, GaSb and two oxides, the median error in the strain over the dopants' density was 0.25 Å³, or 9%, with every sign right, which passed our check. In those oxides, Nb's in SrTiO₃ was 1% too large, and Sn's in In₂O₃ 37% too small. It has no layered host.", "mean_linear_strain_percent": 0.271, "linear_strain_over_the_dopants'_density_ang3": 3.71, "gap's_further_change_eV": 0.013}, "bands": {"method": "Each method is a self-consistent run in VASP 6.6.1 (our patched build) on the structure above, with a Gaussian smearing of 0.08 eV and no spin–orbit coupling. Our own script unfolds its orbitals by projecting them on the host's Bloch states. A doped cell's band edge is where most of the weight of the host's edge state has gone, so the dopant's own states may lie in the gap beyond it. Where the dopant splits degenerate states, an edge or valley is the mean of those that fold onto one k-point of the cell. Changes are from the same cell with no dopant, and an edge's own shift is against the mean potential at the cores of the host's atoms beyond the dopant's neighbours. A share on an atom is that of the weight within all the atoms' spheres. Carriers count as free where over half of their orbital (or 35%, if that gives a whole number of them) lies on the host's few states nearest the edge, or nearly all on its nearest dozen, and the edge itself holds some. Two filled orbitals that share one such state evenly count as one. The plane waves reach 330 eV, with the PAW files Ge_GW, Sb_GW and Si_GW. The undoped host's Fermi surface for that many carriers comes from fine k-meshes of its primitive cell, in the same method, at 0 K, and gives the rigid bands' values. The unfolded band's shift and slope at 4 pairs of k-points then give the values with the dopant, and those with the same carriers in a uniform background in its place. Those points lie away from the array's Bragg planes, on HSE06's surface for the nearest of 0.5, 1, 2 or 3 carriers in the cell. An ordered array also slows an orbital just by mixing in the host's states that it folds nearby, as a random alloy wouldn't. So the slope is divided by that which the same mixture of up to 14 of the nearest would have in the rigid bands. The Fermi level and the edges keep the array's repulsion between those states, except among nearly level ones, whose mean is taken. The optical mass is ne²/ε₀ωp², with ωp unscreened, so a measured plasma edge lies lower by about √ε∞. It has no enhancement by phonons. None of these functionals has the carriers' dynamical screening, which narrows a real doped crystal's gap, and only the hybrid has part of their exchange. The array folds host states near the conduction edge onto each other, and the dopant's self-consistent potential mixes them. The scattering potential is the root-mean-square matrix element between those that first become nearly level, about 0.04 eV from the edge and 0.57 Å⁻¹ apart, times the cell's volume. Where a second band is nearly level at the same wavevector, the mean includes the element with it too, which may be zero by symmetry. In the Born approximation the rate of scattering between them goes as its square. It isn't a mobility, and says nothing of scattering between other states. It's left out where the dopant mixes them strongly with further levels.", "known_error": "The masses missed our check against measured plasma energies: for 10 pairs of host and dopant, HSE06's median error was 32%, and the meta-GGAs' 19 to 34%. In HSE06, Mo in In₂O₃ got no mass, and counts as a miss. P in Ge was within 1%, Sn in In₂O₃ about 10% too light, C in GaAs 45% too heavy, and Nb in SrTiO₃ 65% too light. Two labs' masses for Al in ZnO themselves differ by a factor of 1.8. The rise of the absorption edge, or of the Fermi level over the valence edge, missed our check: for 10 donors in oxides and GaN, HSE06's was always above the measured one, by a median of 0.24 eV, or 82%, and the meta-GGAs' by 0.23 to 0.29 eV. It had the right order in 39 of the 41 pairs of one lab's samples that differ by over 0.05 eV. The gap's narrowing by carriers missed our check: for Si in β-Ga₂O₃ and Zn in GaAs, HSE06 gave only about 12% of that inferred from measurements, and the meta-GGAs about 5%. In our tests on F in ZnO and Al in Si, a cutoff of 620 eV with finer grids moved the meta-GGAs' change of gap, Fermi level and mass by at most 1%. For Al in 54 atoms of Si, a finer k-mesh moved HSE06's by 3%, 1% and under 1%. The array's shape matters. For 147 dopants in two shapes of cell, scaled to one concentration, r²SCAN's change of gap differed by a median of 0.012 eV (28% of it), and for one in ten by over 0.04 eV, or more than its own size. Between two shapes of cell, for 120 donors and acceptors in r²SCAN, the dopant's effect on the Fermi level differed by a median of 0.006 eV (2% of its depth), and for one in ten by over 0.04 eV (9%). Its effect on the mass differed by under 4% of the mass for nine in ten.", "HSE06, a screened hybrid": {"k_mesh": "2×2×2, shifted off Γ", "spin": "It was run without spin.", "outcome": "Each dopant gives 1 free electron to the host's conduction band, or 7.3×10²⁰ cm⁻³.", "undoped_gap_eV": 1.091, "gap_change_eV": -0.033, "conduction_edge": {"shift_eV": -0.068, "weight_kept_percent": 98, "on_the_dopant_percent": 4.7}, "valence_edge": {"shift_eV": -0.035, "weight_kept_percent": 99, "on_the_dopant_percent": 2.9}, "next_valleys": [{"band": "conduction", "at": "L", "from_the_edge_when_undoped_eV": 0.427, "change_eV": 0.012}], "free_electrons": {"with_the_dopant": {"fermi_level_above_the_conduction_edge_eV": 0.236, "fermi_level_above_the_valence_edge_eV": 1.295, "optical_mass_in_electron_masses": 0.36, "unscreened_plasma_energy_eV": 1.67}, "undoped_in_a_uniform_background": {"gap_change_eV": -0.026, "fermi_level_above_the_conduction_edge_eV": 0.244, "optical_mass_in_electron_masses": 0.356, "unscreened_plasma_energy_eV": 1.69}, "undoped_with_rigid_bands": {"fermi_level_above_the_conduction_edge_eV": 0.242, "optical_mass_in_electron_masses": 0.358, "unscreened_plasma_energy_eV": 1.68, "states_at_the_fermi_level_per_eV_cm3": 4.8e+21}}, "band_at_the_fermi_surface": {"slope_over_the_undoped_band's": 0.99, "at_each_pair_of_k_points": [0.96, 0.98, 1.01, 1.01], "with_only_the_seven_nearest_put_down_to_the_array": 0.99, "with_the_array's_own_slowing": 0.95, "weight_kept_percent": 91, "on_the_dopant_percent": 5.7, "mostly_in_its_shell": "s", "on_the_replaced_atom_when_undoped_percent": 1.5}, "scattering_potential_for_electrons_eV_ang3": 6.0}, "r²SCAN, a meta-GGA": {"k_mesh": "6×6×6, shifted off Γ", "spin": "It was run without spin.", "outcome": "Each dopant gives 1 free electron to the host's conduction band, or 7.3×10²⁰ cm⁻³.", "undoped_gap_eV": 0.774, "gap_change_eV": -0.015, "conduction_edge": {"shift_eV": -0.056, "weight_kept_percent": 98, "on_the_dopant_percent": 4.6}, "valence_edge": {"shift_eV": -0.041, "weight_kept_percent": 99, "on_the_dopant_percent": 2.8}, "next_valleys": [{"band": "conduction", "at": "L", "from_the_edge_when_undoped_eV": 0.421, "change_eV": 0.001}], "free_electrons": {"with_the_dopant": {"fermi_level_above_the_conduction_edge_eV": 0.227, "fermi_level_above_the_valence_edge_eV": 0.986, "optical_mass_in_electron_masses": 0.372, "unscreened_plasma_energy_eV": 1.65}, "undoped_in_a_uniform_background": {"gap_change_eV": -0.008, "fermi_level_above_the_conduction_edge_eV": 0.234, "optical_mass_in_electron_masses": 0.367, "unscreened_plasma_energy_eV": 1.66}, "undoped_with_rigid_bands": {"fermi_level_above_the_conduction_edge_eV": 0.234, "optical_mass_in_electron_masses": 0.368, "unscreened_plasma_energy_eV": 1.66, "states_at_the_fermi_level_per_eV_cm3": 4.9e+21}, "rigid_bands'_change_with_spin_orbit_coupling": {"fermi_level's_depth_eV": 0.0, "optical_mass_percent": 0}}, "band_at_the_fermi_surface": {"slope_over_the_undoped_band's": 0.99, "at_each_pair_of_k_points": [0.96, 0.97, 1.0, 1.0], "with_only_the_seven_nearest_put_down_to_the_array": 0.99, "with_the_array's_own_slowing": 0.95, "weight_kept_percent": 92, "on_the_dopant_percent": 5.6, "mostly_in_its_shell": "s", "on_the_replaced_atom_when_undoped_percent": 1.5}, "scattering_potential_for_electrons_eV_ang3": 5.0}, "TASK, a meta-GGA made for band gaps": {"k_mesh": "6×6×6, shifted off Γ", "spin": "It was run without spin.", "outcome": "Each dopant gives 1 free electron to the host's conduction band, or 7.3×10²⁰ cm⁻³.", "undoped_gap_eV": 1.105, "gap_change_eV": -0.032, "conduction_edge": {"shift_eV": -0.075, "weight_kept_percent": 98, "on_the_dopant_percent": 4.5}, "valence_edge": {"shift_eV": -0.044, "weight_kept_percent": 99, "on_the_dopant_percent": 2.7}, "next_valleys": [{"band": "conduction", "at": "L", "from_the_edge_when_undoped_eV": 0.541, "change_eV": 0.003}], "free_electrons": {"with_the_dopant": {"fermi_level_above_the_conduction_edge_eV": 0.23, "fermi_level_above_the_valence_edge_eV": 1.303, "optical_mass_in_electron_masses": 0.357, "unscreened_plasma_energy_eV": 1.68}, "undoped_in_a_uniform_background": {"gap_change_eV": -0.025, "fermi_level_above_the_conduction_edge_eV": 0.239, "optical_mass_in_electron_masses": 0.349, "unscreened_plasma_energy_eV": 1.7}, "undoped_with_rigid_bands": {"fermi_level_above_the_conduction_edge_eV": 0.237, "optical_mass_in_electron_masses": 0.351, "unscreened_plasma_energy_eV": 1.7, "states_at_the_fermi_level_per_eV_cm3": 4.6e+21}}, "band_at_the_fermi_surface": {"slope_over_the_undoped_band's": 0.98, "at_each_pair_of_k_points": [0.95, 0.97, 1.01, 1.0], "with_only_the_seven_nearest_put_down_to_the_array": 0.98, "with_the_array's_own_slowing": 0.94, "weight_kept_percent": 90, "on_the_dopant_percent": 5.8, "mostly_in_its_shell": "s", "on_the_replaced_atom_when_undoped_percent": 1.5}, "scattering_potential_for_electrons_eV_ang3": 12.0}, "LAK, a meta-GGA made for gaps and bonding": {"k_mesh": "6×6×6, shifted off Γ", "spin": "It was run without spin.", "outcome": "Each dopant gives 1 free electron to the host's conduction band, or 7.3×10²⁰ cm⁻³.", "undoped_gap_eV": 1.112, "gap_change_eV": -0.019, "conduction_edge": {"shift_eV": -0.058, "weight_kept_percent": 98, "on_the_dopant_percent": 4.9}, "valence_edge": {"shift_eV": -0.039, "weight_kept_percent": 99, "on_the_dopant_percent": 2.9}, "next_valleys": [{"band": "conduction", "at": "L", "from_the_edge_when_undoped_eV": 0.451, "change_eV": -0.003}], "free_electrons": {"with_the_dopant": {"fermi_level_above_the_conduction_edge_eV": 0.219, "fermi_level_above_the_valence_edge_eV": 1.311, "optical_mass_in_electron_masses": 0.381, "unscreened_plasma_energy_eV": 1.63}, "undoped_in_a_uniform_background": {"gap_change_eV": -0.003, "fermi_level_above_the_conduction_edge_eV": 0.226, "optical_mass_in_electron_masses": 0.374, "unscreened_plasma_energy_eV": 1.64}, "undoped_with_rigid_bands": {"fermi_level_above_the_conduction_edge_eV": 0.226, "optical_mass_in_electron_masses": 0.374, "unscreened_plasma_energy_eV": 1.64, "states_at_the_fermi_level_per_eV_cm3": 5.1e+21}}, "band_at_the_fermi_surface": {"slope_over_the_undoped_band's": 0.98, "at_each_pair_of_k_points": [0.95, 0.97, 1.0, 1.0], "with_only_the_seven_nearest_put_down_to_the_array": 0.98, "with_the_array's_own_slowing": 0.94, "weight_kept_percent": 91, "on_the_dopant_percent": 6.0, "mostly_in_its_shell": "s", "on_the_replaced_atom_when_undoped_percent": 1.5}, "scattering_potential_for_electrons_eV_ang3": 4.0}, "agreement": "The methods agree on the number of free carriers. At the undoped lattice the gap narrows in HSE06, r²SCAN, TASK and LAK. Against the rigid bands', the optical mass changes by no more than 8% in HSE06, r²SCAN, TASK and LAK."}, "run_times": ["PBEsol relaxation of a doped cell in VASP, 6 runs (64 atoms): 158 to 389 s each on 8 vCPUs (AMD EPYC).", "r²SCAN relaxation of a doped cell in VASP (64 atoms): 558 s on 16 vCPUs (AMD EPYC).", "r²SCAN relaxation of a doped cell in VASP (64 atoms): 1,492 s on 32 vCPUs (AMD EPYC).", "r²SCAN bands of the doped cell in VASP (64 atoms): 468 s on 16 vCPUs (Intel Xeon).", "r²SCAN stress of the doped cell in VASP (64 atoms): 707 s on 16 vCPUs (Intel Xeon).", "r²SCAN stress of the undoped cell in VASP (64 atoms): 574 s on 16 vCPUs (AMD EPYC).", "r²SCAN bands of the undoped cell in VASP (64 atoms): 574 s on 16 vCPUs (AMD EPYC).", "r²SCAN bands of the undoped cell with carriers in a uniform background in VASP (64 atoms): 562 s on 16 vCPUs (AMD EPYC).", "TASK bands of the doped cell in VASP (64 atoms): 610 s on 16 vCPUs (AMD EPYC).", "TASK bands of the undoped cell in VASP (64 atoms): 514 s on 16 vCPUs (AMD EPYC).", "TASK bands of the undoped cell with carriers in a uniform background in VASP (64 atoms): 379 s on 16 vCPUs (AMD EPYC).", "LAK bands of the doped cell in VASP (64 atoms): 405 s on 16 vCPUs (Intel Xeon).", "LAK bands of the undoped cell in VASP (64 atoms): 354 s on 16 vCPUs (AMD EPYC).", "LAK bands of the undoped cell with carriers in a uniform background in VASP (64 atoms): 543 s on 16 vCPUs (Intel Xeon).", "HSE06 bands of the doped cell in VASP (64 atoms): 1,691 s on 32 vCPUs (AMD EPYC).", "HSE06 bands of the undoped cell in VASP (64 atoms): 912 s on 32 vCPUs (AMD EPYC).", "HSE06 bands of the undoped cell with carriers in a uniform background in VASP (64 atoms): 1,392 s on 32 vCPUs (AMD EPYC)."]}